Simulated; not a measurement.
{"formula": "Ti2MoC2", "space_group": "C2/m", "property": "plasma frequency and Fermi velocity", "method": {"name": "r²SCAN", "program": "The DFT code and BoltzTraP2 26.3.1", "known_error": "In our tests on 28 metals, its plasma frequencies missed the measured ones by 13% in the median and were mostly too high, most of all in the magnets Fe and FeSn, at 1.7 and 2.6 times the measured."}, "notes": ["BoltzTraP2 interpolated the bands from 472 irreducible k-points. The sums over the Fermi surface are at 300 K, without spin–orbit coupling. The plasma frequency is Drude's, unscreened. All electrons are taken to have one mean free path λ, which isn't calculated. Correlations that make electrons heavier are left out."], "structure": {"cell": {"a": 9.547, "b": 4.356, "c": 6.036, "beta": 109.54}, "sites": [["Ti", "4i", 0.0064, 0, 0.2423], ["Ti", "4i", 0.3356, 0, 0.9222], ["Mo", "4i", 0.3424, 0, 0.4125], ["C", "4i", 0.1661, 0, 0.0844], ["C", "4i", 0.4996, 0, 0.2508]], "relaxed_in": "r²SCAN", "starting_structure": "a calculated one from the Alexandria database"}, "values": {"plasma_frequency_eV": 3.39, "rms_fermi_velocity_1e5_m_per_s": 3.16, "resistivity_times_mean_free_path_1e-16_ohm_m2": 15.0, "lowest_plasma_frequency_eV": 2.97, "highest_plasma_frequency_eV": 3.61, "resistivity_times_mean_free_path_along_best_axis_1e-16_ohm_m2": 12.2, "resistivity_times_mean_free_path_along_worst_axis_1e-16_ohm_m2": 19.3}, "ground_state": {"method": "r²SCAN", "program": "dft", "energy_above_hull_meV_per_atom": 126, "magnetic_order": "none"}, "notes_on_the_results": {"notes": ["The plasma frequency is 3.61 eV at 4° from c, 3.54 along b and 2.97 at 4° from the normal to the bc plane, with a root mean square of 3.39. On their own k-mesh, these sums have 0.52 states per eV and atom at the Fermi level.", "The resistivity times λ is 12.2 × 10⁻¹⁶ Ω m² along b, 15.2 at 12° from c and 19.3 at 12° from the normal to the bc plane, with a harmonic mean of 15.0."]}, "run_times": {"this_property": ["r²SCAN single point with band energies, 3 runs (10 atoms, 420 k-points): from 11 s (bands at 168 k-points) to 16 s (bands at 472 k-points) on 16 vCPUs (AMD EPYC), summing to 38 s.", "BoltzTraP2, band interpolation and Boltzmann transport, 2 runs (10 atoms, 5 bands): 4 s (168 irreducible k-points) and 4 s (472 irreducible k-points) on 4 vCPUs (Intel Xeon).", "Together these used 11 vCPU-minutes."]}}